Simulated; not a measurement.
{"title": "Infrared bands before and after a step. Later ligand exchange, on hydroxylated α-Al₂O₃(0001), with 15.3 bridging OH per nm²: first MoF₆ binds at O–H and loses F as HF; then the grafted group loses F as HF to another O–H; and in this step the grafted group loses F as HF to another O–H", "sort": "later ligand exchange", "process": "Steps of this sort occur in a precursor's half-cycle of atomic layer deposition. These molecules and this surface are one of many combinations that were calculated for comparison, and need not be a working process.", "equation": "O–H* + (O)₂MoF₄* → (O)₃MoF₃* + HF", "notation": "A star marks what is bound to the surface. The atoms before a grafted atom count the surface's hydrogens that its ligands have taken, and it may be bonded to more.", "surface": "hydroxylated α-Al₂O₃(0001), with 15.3 bridging OH per nm², carrying the product of O–H* + MoF₆ → O–MoF₅* + HF, and then of O–H* + O–MoF₅* → (O)₂MoF₄* + HF. Its Mo atom is bonded to two O and one OH of the face's own", "molecules": ["MoF₆, molybdenum hexafluoride", "HF, hydrogen fluoride"], "series": [{"series": "on several surfaces: first MoF₆ binds at X–H and loses F as HF; then the grafted group loses F as HF to another X–H; and in this step the grafted group loses F as HF to another X–H", "what_changes": "the surface", "here": "hydroxylated α-Al₂O₃(0001), with 15.3 bridging OH per nm²"}, {"series": "on hydroxylated α-Al₂O₃(0001), with 15.3 bridging OH per nm²: first MF₆ binds at O–H and loses F as HF; then the grafted group loses F as HF to another O–H; and in this step the grafted group loses F as HF to another O–H", "what_changes": "the central atom M", "here": "Mo"}, {"series": "on hydroxylated α-Al₂O₃(0001), with 15.3 bridging OH per nm²: MoF₆ loses one F after another, the first as it arrives from the gas", "what_changes": "the number of ligands already lost", "here": 2}], "method": {"structures": "The slab was cut from the bulk crystal, with 4 Al–O₃–Al layers, of which the lowest is held. Each outer Al was replaced by three H. Its back is bare and relaxed. The cell has r²SCAN+rVV10's own lattice constants. A learned potential (or in a few steps a rule) proposed the step's product, and r²SCAN+rVV10 in our DFT code relaxed it and the surface before the step. Lower forms may exist. The periodic cell is 12.58 by 12.58 Å at 120°, with about 10 Å of vacuum along z. For this record each method relaxed all but the 35 held atoms again, in that same cell, by our quasi-Newton optimiser on VASP's forces, to 0.015 eV/Å unless a doubt says otherwise.", "dft": "Plane-wave PAW DFT in VASP 6.6.1, with a cutoff of 520 eV, the Γ point alone, Gaussian smearing of 0.01 eV, a dipole correction, and no spin unless a note says so. A value is r²SCAN+rVV10's unless it names another method.", "vibrations": "Each method's force constants are from central differences of its forces, at ±0.03 Å, or ±0.015 Å for an H on C, N, O, F or another H. Only the atoms whose positions are listed move: the added and the reacting groups, some other groups whose bond to H the step stretches, shortens or turns, and some of the atoms that hold them. The others are held in place, and atoms that a translation of the slab relates share their constants.", "bands": "A band gathers nearby modes with one assignment, and gives their summed intensity and their mean wavenumber, weighted by the intensities of r²SCAN+rVV10's modes. Another method's modes, and those with every moving H replaced by D, are matched by overlap, and left out where that is poor. Modes under 300 cm⁻¹ aren't given, nor the slab's own, nor most that are dark because like groups move out of phase. A band's coupling is the kinetic energy that the held neighbours would have as free masses, as a share of its own. It's stated from 4%, where the band is less sure, and the band is left out from 8%, or from 30% for a ligand's own motion. Some that are given still lie among the slab's own phonons, and would mix with them.", "assignments": "Our code makes the assignments, by each bond's share of the potential energy and the bends' kinetic energies. Shares are rough for bends, and for bonds in a ring or a bridge, so a name with a share under half is unsure too. “On” lists a group's bonded neighbours, and a dash says nothing of a bond's order. Symmetric and antisymmetric compare a bridge's bonds to like atoms, and otherwise the like bonds of the atom that is named first. A skeletal bend changes the directions of the named atom's bonds to heavy atoms. Its share is scaled down above 1100 cm⁻¹, where such motion is mostly recoil. A group is called hydrogen-bonded if its H points towards a C, N, O or F within 2.2 Å, and weakly so within 2.6 Å. Those limits are 2.3 and 2.9 Å for a heavier chalcogen or halogen, and 1.8 and 2.05 Å for a hydride. A force constant is the Cartesian one between the bond's two atoms, along the bond, and not a valence one.", "intensities": "An intensity is the usual double-harmonic one, per mole of cells, for only the named directions of the field. The normal one is from the slope of the whole cell's dipole, so it includes the slab's screening, and is that for a field in the vacuum. That slope is found from the forces in fields of ±0.1 V/Å in PBEsol, and otherwise from the displacements. The in-plane one sums both directions, from PBEsol's Born charges by perturbation theory, with no dipole correction. These are rough on so few k-points, and what their sum misses zero by is taken off the slab's own heavy atoms.", "anharmonicity": "“With anharmonicity” is an estimate for stretches of H, which takes each bond as a Morse oscillator whose exponent is from DFT's forces at ±0.06 Å, with one exponent for all of a carbon's H. It's rough for hydrogen-bonded groups."}, "known_errors": ["Against 27 measured bands of groups on oxides and nitrides, mostly as powders or films, r²SCAN+rVV10's wavenumbers (with anharmonicity for stretches of H, and otherwise harmonic) are a median 1.5% off, or 27 cm⁻¹, with 11 too high. 25 are within 6%, and the worst is 9% off. Of 24 differences of 20 cm⁻¹ or more between like bands, 19 have the right sign, and their median error is 60%. 2 more measured bands couldn't be matched with a calculated one. 1 hadn't finished, and couldn't turn the verdict. That missed our marks, which were a median of 2.5%, nine in ten within 6%, four signs in five, and differences to 50%.", "Intensities weren't checked on surfaces. In 21 measured bands of 8 small gases, r²SCAN+rVV10's are a median 18% off, and lie between 0.7 and 1.6 times the measured ones, which are themselves unsure by 10 to 20%.", "The former's intensities of over 10 km/mol changed by a median of under 1% (at most 87%).", "The former's intensities of over 10 km/mol changed by a median 3% (at most 25%).", "Wavenumbers are unscaled, and are for this one structure at rest, with its periodic images moving in phase. Overtones, Fermi resonances, line widths, temperature, other conformers and sites, and coupling to groups that are held are all left out."], "before_the_step": {"moving_atoms": "Al₄MoH₆O₈F₄", "modes_given": "24 of 69", "bands": [{"assignment": "O–H stretch of weakly hydrogen-bonded OH on two Al", "at": "O113 O124", "modes": 2, "harmonic_per_cm": {"r²SCAN+rVV10": 3797, "rev-vdW-DF2": 3665, "PBEsol": 3682}, "range_per_cm": [3790, 3805], "with_anharmonicity_per_cm": 3609, "harmonic_with_D_per_cm": 2764, "bond_Å": {"r²SCAN+rVV10": 0.962, "rev-vdW-DF2": 0.973, "PBEsol": 0.973}, "force_constant_eV_per_Å2": 49.2, "hydrogen_bond": "2.24 Å from H to F"}, {"assignment": "O–H stretch of OH on two Al", "at": "O117", "mixed_with": "O–H stretch of weakly hydrogen-bonded OH on two Al (16%)", "modes": 1, "harmonic_per_cm": {"r²SCAN+rVV10": 3794, "rev-vdW-DF2": 3661, "PBEsol": 3677}, "with_anharmonicity_per_cm": 3606, "harmonic_with_D_per_cm": 2761, "bond_Å": {"r²SCAN+rVV10": 0.962, "rev-vdW-DF2": 0.973, "PBEsol": 0.973}, "force_constant_eV_per_Å2": 49.0}, {"assignment": "O–H stretch of weakly hydrogen-bonded OH on two Al and Mo", "at": "O123", "modes": 1, "harmonic_per_cm": {"r²SCAN+rVV10": 3769, "rev-vdW-DF2": 3630, "PBEsol": 3613}, "with_anharmonicity_per_cm": 3574, "harmonic_with_D_per_cm": 2745, "normal_intensity_km_per_mol": {"r²SCAN+rVV10": 1.7, "rev-vdW-DF2": 1.3, "PBEsol": 1.1}, "bond_Å": {"r²SCAN+rVV10": 0.963, "rev-vdW-DF2": 0.974, "PBEsol": 0.976}, "force_constant_eV_per_Å2": 48.4, "hydrogen_bond": "2.30 Å from H to O"}, {"assignment": "O–H stretch of hydrogen-bonded OH on two Al", "at": "O127 O130", "modes": 2, "harmonic_per_cm": {"r²SCAN+rVV10": 3652, "rev-vdW-DF2": 3496, "PBEsol": 3444}, "range_per_cm": [3646, 3661], "by_field_per_cm": {"normal": 3661, "in_plane": 3652}, "with_anharmonicity_per_cm": 3441, "harmonic_with_D_per_cm": 2660, "bond_Å": {"r²SCAN+rVV10": 0.968, "rev-vdW-DF2": 0.98, "PBEsol": 0.985}, "force_constant_eV_per_Å2": 45.8, "hydrogen_bond": "1.91 Å from H to F or O"}, {"assignment": "bend of OH on two Al", "at": "O127", "share_percent": 77, "mixed_with": "bend of OH on two Al and Mo (21%)", "modes": 1, "harmonic_per_cm": {"r²SCAN+rVV10": 1055, "rev-vdW-DF2": 1052, "PBEsol": 1054}, "harmonic_with_D_per_cm": 778, "normal_intensity_km_per_mol": {"r²SCAN+rVV10": 1.0, "rev-vdW-DF2": 0.7, "PBEsol": 0.8}}, {"assignment": "bend of OH on two Al", "at": "O117 O124 O130", "modes": 2, "harmonic_per_cm": {"r²SCAN+rVV10": 956, "rev-vdW-DF2": 946, "PBEsol": 956}, "range_per_cm": [949, 957], "harmonic_with_D_per_cm": 750}, {"assignment": "bend of OH on two Al", "at": "O113", "modes": 1, "harmonic_per_cm": {"r²SCAN+rVV10": 898, "rev-vdW-DF2": 879, "PBEsol": 871}}, {"assignment": "bend of OH on two Al", "at": "O127 O130", "share_percent": 43, "mixed_with": "bend of OH on two Al and Mo (34%)", "modes": 1, "harmonic_per_cm": {"r²SCAN+rVV10": 837, "rev-vdW-DF2": 832, "PBEsol": 848}}, {"assignment": "symmetric Mo–O stretch of O on two Al and Mo", "at": "O116", "share_percent": 31, "mixed_with": "skeletal bend at Al on six O (24%); bend of OH on two Al (21%)", "modes": 1, "harmonic_per_cm": {"r²SCAN+rVV10": 817, "rev-vdW-DF2": 797, "PBEsol": 801}, "bond_Å": {"r²SCAN+rVV10": 1.847, "rev-vdW-DF2": 1.855, "PBEsol": 1.846}, "force_constant_eV_per_Å2": 18.0}, {"assignment": "bend of OH on two Al", "at": "O124 O127", "coupling_percent": 5, "modes": 2, "harmonic_per_cm": {"r²SCAN+rVV10": 798, "rev-vdW-DF2": 782, "PBEsol": 771}, "range_per_cm": [787, 799], "by_field_per_cm": {"normal": 791, "in_plane": 798}}, {"assignment": "antisymmetric Mo–O stretch of O on two Al and Mo", "at": "O116 O128", "share_percent": 38, "mixed_with": "skeletal bend at Al on six O (19%)", "coupling_percent": 7, "modes": 1, "harmonic_per_cm": {"r²SCAN+rVV10": 741, "rev-vdW-DF2": 722, "PBEsol": 726}, "bond_Å": {"r²SCAN+rVV10": 1.849, "rev-vdW-DF2": 1.858, "PBEsol": 1.849}, "force_constant_eV_per_Å2": 18.1}, {"assignment": "Al–O stretch of OH on two Al", "at": "O113", "share_percent": 50, "mixed_with": "bend of OH on two Al (27%)", "coupling_percent": 7, "modes": 1, "harmonic_per_cm": {"r²SCAN+rVV10": 719, "rev-vdW-DF2": 704}, "normal_intensity_km_per_mol": {"r²SCAN+rVV10": 2.0, "rev-vdW-DF2": 0.0}, "bond_Å": {"r²SCAN+rVV10": 1.801, "rev-vdW-DF2": 1.812, "PBEsol": 1.811}, "force_constant_eV_per_Å2": 12.0}, {"assignment": "Al–O stretch of OH on two Al and Mo", "at": "O123", "share_percent": 24, "mixed_with": "bend of OH on two Al and Mo (18%); antisymmetric Mo–O stretch of O on two Al and Mo (17%)", "coupling_percent": 6, "modes": 1, "harmonic_per_cm": {"r²SCAN+rVV10": 697, "rev-vdW-DF2": 682}, "bond_Å": {"r²SCAN+rVV10": 1.836, "rev-vdW-DF2": 1.847, "PBEsol": 1.844}, "force_constant_eV_per_Å2": 9.4}, {"assignment": "bend of OH on two Al", "at": "O117 O124 O130", "share_percent": 48, "coupling_percent": 8, "modes": 3, "harmonic_per_cm": {"r²SCAN+rVV10": 693, "rev-vdW-DF2": 679, "PBEsol": 658}, "range_per_cm": [657, 705], "by_field_per_cm": {"normal": 664, "in_plane": 694}}, {"assignment": "bend of OH on two Al and Mo", "at": "O123", "share_percent": 61, "coupling_percent": 4, "modes": 1, "harmonic_per_cm": {"r²SCAN+rVV10": 678, "rev-vdW-DF2": 664, "PBEsol": 666}}, {"assignment": "symmetric Mo–F stretch of F on Mo", "at": "F155", "share_percent": 52, "coupling_percent": 9, "modes": 1, "harmonic_per_cm": {"r²SCAN+rVV10": 624, "rev-vdW-DF2": 605, "PBEsol": 608}, "bond_Å": {"r²SCAN+rVV10": 1.89, "rev-vdW-DF2": 1.904, "PBEsol": 1.89}, "force_constant_eV_per_Å2": 17.8}, {"assignment": "bend of OH on two Al", "at": "O113", "share_percent": 31, "mixed_with": "antisymmetric Mo–F stretch of F on Mo (27%)", "coupling_percent": 7, "modes": 1, "harmonic_per_cm": {"r²SCAN+rVV10": 615, "rev-vdW-DF2": 599, "PBEsol": 592}}, {"assignment": "Mo–F stretch of F on Mo", "at": "F154 F156", "share_percent": 40, "mixed_with": "Al–O stretch of OH on two Al (19%)", "coupling_percent": 13, "modes": 1, "harmonic_per_cm": {"r²SCAN+rVV10": 581, "rev-vdW-DF2": 563, "PBEsol": 567}, "normal_intensity_km_per_mol": {"r²SCAN+rVV10": 0.3, "rev-vdW-DF2": 0.1, "PBEsol": 0.1}, "bond_Å": {"r²SCAN+rVV10": 1.911, "rev-vdW-DF2": 1.926, "PBEsol": 1.91}, "force_constant_eV_per_Å2": 15.5}], "strongest_left_out_for_their_coupling": ["Al–O stretch of OH on two Al", "Al–O stretch of OH on two Al and Mo", "skeletal bend at Al on six O", "antisymmetric Al–O stretch of OH on two Al", "skeletal bend at Mo on four F and three O", "antisymmetric Mo–F stretch of F on Mo"], "agreement": "rev-vdW-DF2's wavenumbers lie a mean 2.4% below r²SCAN+rVV10's, and it agrees on the order of 60 of 60 pairs of bands 20 to 200 cm⁻¹ apart. PBEsol's wavenumbers lie a mean 2.5% below r²SCAN+rVV10's, and it agrees on the order of 42 of 42 pairs of bands 20 to 200 cm⁻¹ apart.", "positions_Å": "Al100 1.81 5.22 10.11; Al102 6.29 3.65 10.05; Al109 3.54 3.07 10.38; Al112 7.18 6.25 10.49; O113 2.46 1.99 11.34; O116 5.93 5.13 11.29; O117 5.14 9.79 11.36; O123 5.06 2.87 11.39; O124 4.23 7.35 11.34; O127 4.08 -0.06 11.38; O128 3.35 4.63 11.32; O130 7.63 3.15 11.31; H134 2.76 1.88 12.24; H137 5.51 9.51 12.20; H142 5.38 2.15 11.94; H143 4.36 7.63 12.25; H149 4.93 0.40 11.38; H151 7.33 3.27 12.22; Mo153 4.67 4.82 12.60; F154 6.10 3.85 13.49; F155 5.50 6.23 13.51; F156 3.78 3.43 13.56; F157 3.23 5.83 13.43"}, "after_the_step": {"moving_atoms": "Al₆MoH₅O₈F₃", "modes_given": "16 of 69", "bands": [{"assignment": "O–H stretch of OH on two Al", "at": "O113 O117 O130", "modes": 3, "harmonic_per_cm": {"r²SCAN+rVV10": 3806, "rev-vdW-DF2": 3675, "PBEsol": 3696}, "range_per_cm": [3792, 3830], "by_field_per_cm": {"normal": 3809, "in_plane": 3803}, "with_anharmonicity_per_cm": 3619, "harmonic_with_D_per_cm": 2770, "bond_Å": {"r²SCAN+rVV10": 0.961, "rev-vdW-DF2": 0.972, "PBEsol": 0.972}, "force_constant_eV_per_Å2": 49.4}, {"assignment": "O–H stretch of hydrogen-bonded OH on two Al", "at": "O127", "modes": 1, "harmonic_per_cm": {"r²SCAN+rVV10": 3604, "rev-vdW-DF2": 3453, "PBEsol": 3434}, "with_anharmonicity_per_cm": 3396, "harmonic_with_D_per_cm": 2624, "normal_intensity_km_per_mol": {"r²SCAN+rVV10": 1.1, "rev-vdW-DF2": 1.9, "PBEsol": 0.0}, "bond_Å": {"r²SCAN+rVV10": 0.972, "rev-vdW-DF2": 0.985, "PBEsol": 0.987}, "force_constant_eV_per_Å2": 44.2, "hydrogen_bond": "2.10 Å from H to O"}, {"assignment": "O–H stretch of hydrogen-bonded OH on two Al", "at": "O123", "modes": 1, "harmonic_per_cm": {"r²SCAN+rVV10": 3564, "rev-vdW-DF2": 3415, "PBEsol": 3331}, "with_anharmonicity_per_cm": 3340, "harmonic_with_D_per_cm": 2596, "bond_Å": {"r²SCAN+rVV10": 0.972, "rev-vdW-DF2": 0.984, "PBEsol": 0.99}, "force_constant_eV_per_Å2": 43.6, "hydrogen_bond": "1.72 Å from H to F"}, {"assignment": "bend of OH on two Al", "at": "O123", "modes": 1, "harmonic_per_cm": {"r²SCAN+rVV10": 1057, "rev-vdW-DF2": 1039, "PBEsol": 1053}, "harmonic_with_D_per_cm": 802}, {"assignment": "bend of OH on two Al", "at": "O113 O117 O123 O127", "modes": 5, "harmonic_per_cm": {"r²SCAN+rVV10": 907, "rev-vdW-DF2": 892, "PBEsol": 895}, "range_per_cm": [871, 958], "by_field_per_cm": {"normal": 878, "in_plane": 910}, "harmonic_with_D_per_cm": 692}, {"assignment": "bend of OH on two Al", "at": "O123 O130", "share_percent": 62, "mixed_with": "symmetric Mo–O stretch of O on two Al and Mo (17%)", "modes": 2, "harmonic_per_cm": {"r²SCAN+rVV10": 831, "rev-vdW-DF2": 813, "PBEsol": 817}, "range_per_cm": [820, 843], "by_field_per_cm": {"normal": 842, "in_plane": 829}}, {"assignment": "antisymmetric Mo–O stretch of O on two Al and Mo", "at": "O116 O124 O128", "share_percent": 52, "mixed_with": "skeletal bend at Al on six O (22%)", "coupling_percent": 8, "modes": 2, "harmonic_per_cm": {"r²SCAN+rVV10": 740, "rev-vdW-DF2": 722, "PBEsol": 727}, "range_per_cm": [734, 743], "by_field_per_cm": {"normal": 734, "in_plane": 740}, "bond_Å": {"r²SCAN+rVV10": 1.837, "rev-vdW-DF2": 1.846, "PBEsol": 1.836}, "force_constant_eV_per_Å2": 19.5}, {"assignment": "Mo–F stretch of F on Mo", "at": "F157", "share_percent": 72, "coupling_percent": 6, "modes": 1, "harmonic_per_cm": {"r²SCAN+rVV10": 657, "rev-vdW-DF2": 639, "PBEsol": 649}, "bond_Å": {"r²SCAN+rVV10": 1.875, "rev-vdW-DF2": 1.888, "PBEsol": 1.875}, "force_constant_eV_per_Å2": 20.3}], "strongest_left_out_for_their_coupling": ["Al–O stretch of OH on two Al", "skeletal bend at Al on six O", "Mo–F stretch of F on Mo", "bend of OH on two Al", "skeletal bend at Mo on three F and three O", "skeletal bend at OH on two Al"], "agreement": "rev-vdW-DF2's wavenumbers lie a mean 2.8% below r²SCAN+rVV10's, and it agrees on the order of 7 of 7 pairs of bands 20 to 200 cm⁻¹ apart. PBEsol's wavenumbers lie a mean 2.6% below r²SCAN+rVV10's, and it agrees on the order of 7 of 7 pairs of bands 20 to 200 cm⁻¹ apart.", "positions_Å": "Al100 1.79 5.21 10.11; Al102 6.26 3.60 10.10; Al103 5.43 8.31 10.09; Al109 3.57 3.10 10.44; Al110 2.67 7.80 10.45; Al112 7.22 6.23 10.46; O113 2.45 2.01 11.35; O116 5.94 5.18 11.37; O117 5.12 9.73 11.32; O123 5.10 2.68 11.30; O124 4.21 7.23 11.38; O127 4.06 -0.02 11.37; O128 3.31 4.71 11.34; O130 7.65 3.15 11.33; H134 2.81 1.76 12.21; H142 5.11 3.00 12.22; H143 5.39 9.40 12.18; H149 4.81 0.60 11.42; H151 7.32 3.11 12.23; Mo153 4.50 5.72 12.36; F154 4.72 4.12 13.46; F156 2.97 6.13 13.49; F157 5.50 6.57 13.68"}, "difference_spectrum": {"about": "r²SCAN+rVV10's harmonic spectrum of the moving groups alone, after the step less before, for a field along the normal, with Gaussian lines 20 cm⁻¹ wide at half height. These are its largest peaks above 1120 cm⁻¹ that come from the bands given, each as the km/mol of one line of the same height. A band that only shifts makes a loss beside a gain, though one of the two can be too low or too weak to be listed. Gases aren't included. Nor are any groups that were held, whose intensities can change by as much or more, as an adsorbate screens or turns them.", "peaks": [{"per_cm": 3831, "mostly": "O–H stretch of OH on two Al"}, {"per_cm": 3806, "mostly": "O–H stretch of weakly hydrogen-bonded OH on two Al"}, {"per_cm": 3661, "mostly": "O–H stretch of hydrogen-bonded OH on two Al"}, {"per_cm": 3604, "gain": 1.1, "mostly": "O–H stretch of hydrogen-bonded OH on two Al"}, {"per_cm": 3564, "mostly": "O–H stretch of hydrogen-bonded OH on two Al"}], "held_groups": "By PBEsol's forces in fields of ±0.1 V/Å, and with each bond as a local mode, the held bonds' stretches' summed normal intensity goes from 154 to 160 km/mol for 13 O–H."}, "run_times": ["r²SCAN+rVV10 relaxation in VASP, after a rough warm-up in PBEsol, 2 runs (155 to 157 atoms): 1,196 to 2,570 s each on 32 vCPUs (AMD EPYC).", "r²SCAN+rVV10 force constants and dipole derivatives by finite differences in VASP, after a rough warm-up in PBEsol, 21 runs (155 to 157 atoms): 2,259 to 7,860 s each on 32 vCPUs (AMD EPYC, Intel Xeon).", "rev-vdW-DF2 relaxation in VASP, after a rough warm-up in PBEsol, 2 runs (155 to 157 atoms): 829 to 1,306 s each on 16 vCPUs (AMD EPYC, Intel Xeon).", "rev-vdW-DF2 force constants and dipole derivatives by finite differences in VASP, after a rough warm-up in PBEsol, 17 runs (155 to 157 atoms): 1,287 to 11,872 s each on 16 vCPUs (AMD EPYC, Intel Xeon).", "PBEsol relaxation in VASP, after a rough warm-up in PBEsol, 2 runs (155 to 157 atoms): 912 to 1,227 s each on 16 vCPUs (AMD EPYC).", "PBEsol force constants and dipole derivatives by finite differences in VASP, after a rough warm-up in PBEsol, 17 runs (155 to 157 atoms): 656 to 5,394 s each on 16 vCPUs (AMD EPYC, Intel Xeon).", "PBEsol Born charges by perturbation theory in VASP, after a rough warm-up in PBEsol, 2 runs (155 to 157 atoms): 4,188 to 4,346 s each on 16 vCPUs (Intel Xeon).", "PBEsol forces in two fields along the normal in VASP, after a rough warm-up in PBEsol, 2 runs (155 to 157 atoms): 406 to 461 s each on 16 vCPUs (AMD EPYC, Intel Xeon)."]}